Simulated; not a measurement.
{"material": "amorphous Co₆₅B₂₅Ta₁₀", "nominal_atomic_percent": {"B": 25.0, "Co": 65.0, "Ta": 10.0}, "how_its_cells_were_made": "The learned potential PET-OMat-S 1.0 cooled 4 melts of about 100 atoms (starting temperature 3500 to 4000 K) at 98 to 110 K/ps, with its pressure corrected to DFT's, to 45% of their starting temperature, and then to 300 K in a few ps. VASP, in r²SCAN at one k-point, with collinear spin from a ferromagnetic start, then relaxed each glass's atoms and volume at 0 K. So fast a quench leaves more disorder than a real glass has, and the composition may really crystallise or unmix.", "cell": "Number 2 of 4. One cell's values scatter about the glass's.", "atoms_in_the_cell": {"B": 25, "Co": 65, "Ta": 10}, "structure": {"method": "A learned potential's quench, relaxed in r²SCAN by VASP.", "cubic_cell_side_angstrom": 10.047, "positions_angstrom": {"B": [[1.32, 7.41, 1.53], [8.07, 7.35, 4.25], [4.86, 3.82, 0.96], [3.03, 4.34, 5.54], [1.04, 8.98, 7.8], [2.69, 2.5, 9.43], [6.61, 0.26, 1.86], [1.51, 9.8, 6.26], [7.89, 5.74, 8.51], [6.23, 0.8, 7.16], [4.02, 6.28, 8.82], [1.04, 1.89, 9.13], [4.1, 1.48, 9.93], [9.1, 1.17, 5.21], [5.7, 2.41, 0.29], [4.17, 0.33, 1.4], [5.6, 7.25, 9.0], [6.58, 0.72, 3.57], [9.77, 3.94, 7.35], [7.56, 1.78, 4.55], [8.75, 7.62, 6.06], [9.12, 3.05, 1.14], [1.31, 1.21, 2.47], [6.82, 6.42, 1.86], [6.66, 8.63, 9.37]], "Co": [[3.82, 7.15, 3.66], [9.59, 8.71, 4.32], [8.3, 9.3, 0.61], [2.35, 1.0, 0.74], [3.53, 4.96, 7.39], [1.02, 3.28, 0.5], [4.46, 3.39, 9.07], [0.78, 7.72, 6.17], [2.16, 0.66, 8.1], [6.04, 7.2, 3.87], [9.84, 0.37, 8.69], [7.34, 8.81, 2.94], [2.98, 8.61, 7.22], [4.47, 1.2, 7.89], [5.57, 1.28, 5.32], [5.4, 3.4, 6.78], [2.89, 6.01, 1.97], [3.64, 9.39, 9.51], [7.8, 5.47, 3.3], [3.0, 2.72, 6.88], [0.0, 1.16, 0.82], [6.56, 3.55, 4.74], [0.34, 2.85, 2.84], [9.32, 8.1, 8.32], [5.08, 5.84, 0.44], [2.43, 8.94, 4.53], [9.14, 7.49, 2.3], [3.28, 0.72, 5.71], [9.53, 9.76, 6.48], [4.67, 5.39, 5.18], [5.47, 2.09, 2.29], [6.63, 2.32, 8.57], [0.0, 6.98, 0.15], [2.8, 6.65, 5.67], [1.36, 7.19, 3.51], [9.7, 6.14, 4.64], [5.78, 0.38, 0.02], [1.92, 4.9, 3.85], [7.8, 4.02, 7.39], [1.18, 9.02, 9.94], [5.93, 5.27, 8.27], [2.97, 8.77, 1.96], [2.84, 4.81, 9.96], [7.65, 10.01, 8.3], [1.47, 3.76, 8.31], [0.44, 2.03, 6.76], [4.96, 9.59, 3.41], [4.65, 8.58, 5.47], [7.22, 7.49, 7.65], [9.3, 5.97, 7.13], [9.09, 2.57, 8.91], [7.82, 3.19, 2.74], [5.39, 9.1, 7.83], [1.19, 4.83, 6.18], [3.16, 0.98, 3.2], [4.16, 3.03, 4.45], [1.86, 2.74, 4.8], [9.51, 4.89, 9.42], [2.85, 7.28, 0.07], [7.66, 1.67, 0.63], [7.54, 6.92, 0.07], [7.83, 1.8, 6.58], [4.81, 6.95, 7.07], [0.73, 9.31, 2.29], [0.87, 0.74, 4.51]], "Ta": [[8.82, 0.81, 2.89], [7.16, 4.29, 0.46], [0.01, 5.15, 2.03], [9.23, 3.66, 4.92], [1.6, 6.46, 8.18], [2.85, 3.27, 2.11], [7.03, 5.87, 5.79], [5.33, 4.88, 2.91], [7.15, 9.25, 5.5], [5.34, 8.16, 1.28]]}}, "density": {"method": "The volume that VASP's r²SCAN gave after the learned potential's quench.", "known_error": "Against 31 measured amorphous metals it was 3% high on average, and its root-mean-square error in a change was 9%.", "g_per_cm3": 9.68}}